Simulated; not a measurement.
{"formula": "TiTa3N4", "space_group": "Pm-3m", "property": "optical response and colour of a metal", "method": {"name": "r²SCAN", "program": "dft", "known_error": "In our tests on 21 metals, its reflectance near 633 nm missed the measured one by 4 percentage points in the median, but by 19 to 28 in copper, TiN and AuAl₂, and in an earlier test by 38 in VN."}, "notes": ["The spectrum is that of independent particles, without local fields or spin–orbit coupling. The free electrons' damping isn't calculated, but taken as 0.1 eV. The transitions between bands are smeared by 0.1 eV, and their lifetimes, which would smooth peaks and dips, are left out.", "A reflectance is a flat surface's at normal incidence, and the colour is that of its mirror reflection in daylight. They and ε are means over polarisations. The film is free-standing and has that mean ε, and the sunlight is AM1.5G. The sphere is far smaller than the wavelength, and a value for a range is a mean over photon energy.", "The lowest plasmon is taken as the first energy at which ε₁ rises through zero with an ε₂ under 2, or under 5 if that zero is sharp. The strongest peak of energy loss can lie far higher."], "values": {"unscreened_plasma_energy_of_free_electrons_eV": 10.35, "lowest_plasmon_eV": 4.0, "interband_onset_eV": null, "width_of_clear_window_above_plasmon_eV": 0.0, "reflectance_percent": {"450 nm": 86, "550 nm": 91, "633 nm": 91, "650 nm": 92}, "permittivity_at_633_nm": {"ε1": -25, "ε2": 6.1}, "interband_ε2": {"0.5 eV": 32, "0.75 eV": 11, "1 eV": 7.4, "1.25 eV": 6.4, "1.5 eV": 5.5, "2 eV": 4.6, "3 eV": 2.0, "5 eV": 4.0}, "plasmonic_quality_−ε1/ε2_at_633_nm": 4.1, "colour_CIELAB": {"L*": 96, "a*": -1, "b*": 3, "C*": 3}, "sunlight_absorbed_by_an_opaque_piece_percent": 9, "daylight_through_a_10_nm_film_percent": 35, "absorption_of_a_small_sphere_in_water_um2_per_um3": {"400 to 700 nm": 14, "700 to 1350 nm": 0.62}, "mean_interband_ε2_from_800_to_2500_nm": 9.7}, "structure": {"cell": {"a": 4.361}, "sites": [["Ti", "1a", 0, 0, 0], ["Ta", "3c", 0, 0.5, 0.5], ["N", "1b", 0.5, 0.5, 0.5], ["N", "3d", 0.5, 0, 0]], "relaxed_in": "r²SCAN", "starting_structure": "an ordered model of a disordered alloy, made by putting other elements into a structure from the Materials Project or the Crystallography Open Database and relaxing it with the learned potential PET-OMat"}, "ground_state": {"method": "r²SCAN", "program": "dft", "energy_above_hull_meV_per_atom": 265, "magnetic_order": "none"}, "notes_on_the_results": {"notes": ["With the transitions between bands, the lowest plasmon lies at 4.00 eV, where the mean ε₁ rises through zero and ε₂, with the free electrons' part, is 2.2. With such a loss a zero counts only if its width is under a fifth of its energy, and this one's width is 0.70 eV.", "The mean ε₂ of the transitions between bands is already over 1 at 0.3 eV, the lowest energy that is looked at, so no onset is given. It is over 1 at the plasmon, so no clear window, in which it would stay under 1, opens there.", "Between 0.5 and 5 eV, a small sphere of it in water absorbs with its most prominent peak at 3.46 eV, where its cross-section for each volume is 175 μm² per μm³ and ε is −3.4 + 2.1i. The sphere's plasmon needs ε₁ near −3.5 and a small ε₂."]}, "run_times": {"this_property": ["r²SCAN single point with independent-particle optics (8 atoms, 686 k-points, 49 empty bands): 3.1 min on 4 vCPUs (AMD EPYC)."]}}